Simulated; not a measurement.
{"formula": "Ca(N3)2", "space_group": "Fddd", "property": "Seebeck coefficient against doping and temperature", "of": {"carriers": "electrons"}, "method": {"name": "Boltzmann equation at a constant relaxation time, on r²SCAN's bands with spin–orbit coupling", "program": "The DFT code and BoltzTraP2 26.3.1"}, "notes": ["BoltzTraP2 interpolated the bands from 224 k-points that symmetry leaves distinct, and misses further points near the edges by about 1 meV.", "Each mass is that of one parabolic band with as many electrons and the same conductivity or Seebeck coefficient.", "The values without an axis are for grains of all orientations side by side.", "While one sign of carrier conducts, the coefficient depends on how the relaxation time changes with energy, and not on its length. The second set of values has scattering in proportion to the density of states, which in doped crystals missed measurements by more, nearly always falling short, and sometimes had the wrong sign.", "Doping only moves the Fermi level in the static crystal's bands, which is crude at 10²¹ per cm³. Phonon drag and polarons are left out, and whether the crystal can be so doped or so heated isn't calculated.", "The remaining notes are on the crystal's structure and ground state.", "r²SCAN makes azides too stable beside N₂. So an azide can seem stable though the real one would release energy by giving off N₂.", "The gap in r²SCAN is typically 20 to 30% too narrow, by our tests."], "caution": "Some of these results are doubtful; see the notes after them.", "structure": {"origin_choice": 2, "cell": {"a": 5.909, "b": 11.049, "c": 11.28}, "sites": [["Ca", "8a", 0.125, 0.125, 0.125], ["N", "16g", 0.125, 0.125, 0.4994], ["N", "32h", 0.0261, 0.3065, 0.9986]], "relaxed_in": "r²SCAN", "starting_structure": "a calculated one from the Materials Project"}, "values": {"net_doping_per_cm3": [1e+18, 1e+19, 1e+20, 1e+21], "seebeck_coefficient_microvolt_per_K": {"300 K": [-493, -298, -125, -53], "600 K": [-594, -397, -211, -92], "900 K": [-667, -469, -278, -126]}, "seebeck_coefficient_with_scattering_by_density_of_states_microvolt_per_K": {"300 K": [-439, -246, -84, 35], "600 K": [-528, -331, -144, 9], "900 K": [-584, -387, -194, -25]}, "seebeck_coefficient_by_axis_microvolt_per_K": {"a": {"300 K": [-494, -298, -125, -58], "600 K": [-595, -398, -212, -95], "900 K": [-668, -470, -279, -126]}, "b": {"300 K": [-494, -298, -125, -43], "600 K": [-592, -395, -208, -84], "900 K": [-663, -465, -274, -124]}, "c": {"300 K": [-491, -296, -123, -64], "600 K": [-596, -399, -214, -102], "900 K": [-673, -476, -285, -135]}}, "conductivity_over_relaxation_time_1e18_per_ohm_m_s": {"300 K": [0.031, 0.31, 3.0, 22], "600 K": [0.028, 0.28, 2.7, 19], "900 K": [0.023, 0.23, 2.2, 16]}, "conductivity_over_relaxation_time_by_axis_1e18_per_ohm_m_s": {"a": {"300 K": [0.046, 0.46, 4.4, 32], "600 K": [0.041, 0.41, 3.9, 28], "900 K": [0.034, 0.33, 3.2, 24]}, "b": {"300 K": [0.037, 0.37, 3.5, 24], "600 K": [0.033, 0.33, 3.1, 21], "900 K": [0.026, 0.26, 2.5, 18]}, "c": {"300 K": [0.011, 0.11, 1.1, 8.2], "600 K": [0.01, 0.1, 0.96, 7.2], "900 K": [0.0083, 0.082, 0.79, 6.1]}}, "fermi_level_above_the_conduction_band_bottom_eV": {"300 K": [-0.08, -0.02, 0.07, 0.27], "600 K": [-0.23, -0.1, 0.03, 0.24], "900 K": [-0.4, -0.23, -0.04, 0.2]}, "conductivity_mass_in_electron_masses": {"300 K": [0.9, 0.9, 0.94, 1.3], "600 K": [1.0, 1.0, 1.1, 1.5], "900 K": [1.2, 1.2, 1.3, 1.8]}, "seebeck_mass_in_electron_masses": {"300 K": [1.0, 1.0, 1.0, 1.8], "600 K": [1.1, 1.1, 1.1, 1.6], "900 K": [1.3, 1.3, 1.3, 1.6]}, "highest_power_factor_over_relaxation_time_1e10_W_per_m_K2_s": {"300 K": 6.0, "600 K": 16, "900 K": 26}, "doping_at_that_power_factor_per_cm3": {"300 K": 1e+21, "600 K": 1e+21, "900 K": 7e+20}, "seebeck_coefficient_at_that_power_factor_microvolt_per_K": {"300 K": -53, "600 K": -93, "900 K": -143}, "with_a_coefficient_of_at_least_100_microvolt_per_K": {"highest_power_factor_over_relaxation_time_1e10_W_per_m_K2_s": {"300 K": 4.7, "600 K": 16}, "doping_at_that_power_factor_per_cm3": {"300 K": 9e+19, "600 K": 8e+20}, "seebeck_coefficient_at_that_power_factor_microvolt_per_K": {"300 K": -130, "600 K": -101}}, "gap_of_these_bands_eV": 3.9}, "ground_state": {"method": "r²SCAN", "program": "dft", "energy_above_hull_meV_per_atom": 86, "magnetic_order": "none"}, "notes_on_the_results": {"notes": ["The bands have a gap of 3.90 eV, against a gap of 3.90 eV without spin–orbit coupling.", "Within 0.3 eV of their bottom, the conduction bands have minima at Γ (one valley) and at a point near k = (0.51, 0.01, 0.01) (2 valleys, 0.26 eV higher). Here k is in the reciprocal axes of the conventional cell. Valleys with a barrier of under 15 meV between them count as one.", "The highest power factor is sought among the dopings of 10¹⁷ to 10²¹ per cm³ that give the coefficient the carriers' own sign, and leave the Fermi level within 0.5 eV of the gap. At 300 K it is still rising at one of those limits. At 300 and 600 K its coefficient is under 100 μV/K in size, so the carriers' own conduction of heat would leave a poor thermoelectric.", "The remaining notes are on the crystal's structure and ground state.", "Learned potentials relaxed some other structures of this formula and put them higher, and DFT didn't calculate them, so one may still be lower."], "on_the_method": {"known_error": "In our only tests with gaps over 1 eV in r²SCAN, on three oxides and TiCoSb, whose gaps reach 2.2 eV, it fell short of all 14 measured coefficients, typically by a third."}}, "run_times": {"this_property": ["r²SCAN+SOC single point with band energies, 3 runs (14 atoms, 45 k-points): from 7 s (bands at 9 k-points) to 33 s (bands at 192 k-points) on 16 vCPUs (AMD EPYC), summing to 54 s.", "BoltzTraP2, band interpolation and Boltzmann transport (14 atoms, 14 bands, 224 irreducible k-points): 11 s on 4 vCPUs (AMD EPYC).", "BoltzTraP2, band interpolation and search for valleys (14 atoms, 14 bands, 224 irreducible k-points): 5 s on 4 vCPUs (AMD EPYC).", "Together these used 15 vCPU-minutes."]}}